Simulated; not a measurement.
{"formula": "Al6(BO3)5F3", "space_group": "P6_3/m", "property": "phonon spectrum", "method": {"name": "harmonic phonons by finite displacements in r²SCAN", "program": "The DFT code for the forces and phonopy 4.13 for the interpolation, with our own scripts for the force constants and sums", "known_error": "In our tests of r²SCAN on insulators without moments, the highest optical frequency at Γ, without any longitudinal shift, was typically 1.3% from the measured one (91 crystals) and the entropy at 298 K 1.2% (62), with nine in ten within about 6 and 4%, but one soft polar mode was 30% too low."}, "notes": ["The force constants are from frozen waves at 4 distinct wavevectors, on a superlattice that is at least 16 Å across.", "The LO–TO splitting is from Born charges and ε∞ found by perturbation theory with r²SCAN.", "The sums over the modes are given whether or not the crystal survives to each temperature, and leave out anharmonicity and thermal expansion.", "An instability between the calculated wavevectors could be missed, as could a weak one to a uniform strain.", "The Debye temperature is that of a Debye spectrum with the same mean frequency, and can lie far from the usual one, which rests on the sound waves.", "The dispersion's lines are in the reciprocal axes of the conventional cell, and run from Γ up to the wave that doubles the primitive cell. A point with * is interpolated, which is least sure for the lowest branches, and can make a real mode imaginary. At ζ = 0 the longitudinal modes have their shift for that direction. Only the lowest and the highest modes are listed, and … stands for the rest.", "The remaining notes are on the crystal's structure and ground state.", "The gap in r²SCAN is typically 20 to 30% too narrow, by our tests."], "structure": {"cell": {"a": 8.558, "c": 8.172}, "sites": [["Al", "12i", 0.0152, 0.3525, 0.0753], ["B", "4f", "1/3", "2/3", 0.5543], ["B", "6h", 0.2335, 0.231, 0.25], ["O", "6h", 0.3029, 0.1167, 0.25], ["O", "12i", 0.0884, 0.8035, 0.1017], ["O", "12i", 0.1501, 0.561, 0.5545], ["F", "6h", 0.1128, 0.5001, 0.25]], "relaxed_in": "r²SCAN", "starting_structure": "a measured one from the Crystallography Open Database"}, "values": {"has_imaginary_modes": false, "highest_frequency_cm-1": 1464, "optical_frequencies_at_gamma_cm-1": [160, 160, 177, 191, 191, 207, 208, 208, 208, 208, 228, 231, 231, 231, 231, 232, 266, 268, 270, 270, 274, 282, 282, 289, 289, 289, 299, 305, 306, 306, 310, 314, 325, 325, 328, 335, 343, 343, 348, 352, 352, 355, 357, 357, 371, 372, 372, 374, 374, 379, 382, 382, 387, 387, 397, 397, 402, 402, 403, 408, 408, 410, 412, 412, 417, 418, 418, 429, 429, 432, 453, 460, 460, 461, 462, 468, 468, 481, 481, 485, 490, 490, 496, 496, 505, 505, 505, 509, 509, 513, 514, 514, 521, 521, 537, 537, 543, 553, 579, 583, 583, 585, 596, 596, 606, 606, 607, 609, 609, 610, 619, 664, 664, 675, 678, 678, 683, 683, 694, 698, 698, 705, 705, 706, 708, 724, 724, 725, 725, 738, 738, 741, 743, 743, 760, 761, 761, 768, 768, 785, 819, 964, 965, 965, 973, 973, 984, 1008, 1021, 1062, 1066, 1229, 1237, 1237, 1256, 1282, 1282, 1292, 1308, 1308, 1316, 1316, 1337, 1337, 1351, 1354, 1354, 1412, 1412, 1452, 1452], "frequencies_at_zone_boundary_cm-1": {"M": [102, 103, 117, 133, 159, 173, 185, 195, 195, 208, 209, 220, 220, 223, 225, 232, 246, 248, 256, 258, 262, 270, 272, 273, 274, 281, 288, 289, 292, 303, 303, 305, 306, 308, 314, 320, 322, 324, 328, 332, 335, 340, 350, 353, 354, 356, 362, 362, 363, 368, 370, 373, 375, 377, 381, 382, 385, 391, 392, 398, 398, 402, 406, 406, 409, 413, 417, 420, 420, 429, 429, 435, 446, 446, 450, 453, 453, 460, 463, 465, 469, 472, 479, 480, 480, 481, 487, 489, 510, 512, 517, 526, 533, 535, 537, 545, 545, 546, 555, 571, 573, 573, 579, 591, 598, 601, 602, 603, 604, 609, 609, 610, 622, 634, 669, 673, 678, 678, 679, 685, 687, 690, 693, 700, 702, 704, 708, 713, 715, 715, 727, 730, 736, 738, 739, 751, 752, 760, 761, 768, 773, 780, 796, 805, 964, 965, 966, 973, 976, 983, 1025, 1038, 1043, 1050, 1226, 1240, 1245, 1256, 1273, 1279, 1290, 1309, 1314, 1314, 1330, 1331, 1339, 1357, 1373, 1402, 1414, 1441, 1456, 1457], "A": [103, 103, 103, 103, 179, 179, 182, 182, 182, 182, 215, 215, 229, 229, 249, 249, 249, 249, 260, 260, 276, 276, 276, 276, 298, 298, 298, 298, 299, 299, 306, 306, 318, 318, 318, 318, 318, 318, 325, 325, 325, 325, 354, 354, 354, 354, 358, 358, 358, 358, 368, 368, 368, 368, 384, 384, 384, 384, 385, 385, 416, 416, 416, 416, 416, 416, 428, 428, 428, 428, 434, 434, 439, 439, 439, 439, 478, 478, 479, 479, 479, 479, 495, 495, 497, 497, 497, 497, 511, 511, 511, 511, 516, 516, 523, 523, 523, 523, 524, 524, 546, 546, 568, 568, 568, 568, 615, 615, 630, 630, 630, 630, 636, 636, 668, 668, 668, 668, 690, 690, 692, 692, 692, 692, 693, 693, 727, 727, 727, 727, 729, 729, 743, 743, 743, 743, 764, 764, 764, 764, 770, 770, 801, 801, 967, 967, 967, 967, 974, 974, 1014, 1014, 1064, 1064, 1257, 1257, 1257, 1257, 1272, 1272, 1315, 1315, 1315, 1315, 1345, 1345, 1345, 1345, 1354, 1354, 1432, 1432, 1432, 1432], "L": [135, 135, 162, 162, 166, 166, 173, 173, 204, 204, 216, 216, 221, 221, 234, 234, 246, 246, 260, 260, 273, 273, 282, 282, 291, 291, 302, 302, 304, 304, 310, 310, 311, 311, 317, 317, 320, 320, 326, 326, 337, 337, 340, 340, 347, 347, 351, 351, 355, 355, 365, 365, 376, 376, 378, 378, 383, 383, 390, 390, 399, 399, 405, 405, 411, 411, 423, 423, 430, 430, 434, 434, 440, 440, 446, 446, 460, 460, 469, 469, 479, 479, 486, 486, 500, 500, 504, 504, 507, 507, 515, 515, 522, 522, 525, 525, 534, 534, 541, 541, 543, 543, 579, 579, 581, 581, 611, 611, 630, 630, 634, 634, 636, 636, 670, 670, 678, 678, 685, 685, 690, 690, 693, 693, 710, 710, 719, 719, 723, 723, 736, 736, 739, 739, 742, 742, 749, 749, 764, 764, 774, 774, 792, 792, 967, 967, 968, 968, 973, 973, 1030, 1030, 1046, 1046, 1257, 1257, 1260, 1260, 1267, 1267, 1287, 1287, 1319, 1319, 1327, 1327, 1347, 1347, 1396, 1396, 1430, 1430, 1436, 1436]}, "dispersion_cm-1": {"(ζ, 0, 0)": {"ζ = 0": [0, 0, 0, 160, 160, 177, 191, 191, 207, 208, 208, 208, 208, 228, 231, 231, 231, 231, 232, 266, 268, 270, 270, "…", 1351, 1354, 1412, 1412, 1446, 1452, 1452], "ζ = 1/4*": [57, 63, 107, 151, 162, 163, 180, 192, 199, 199, 203, 213, 220, 227, 229, "…", 1407, 1413, 1443, 1455, 1455], "ζ = 1/2": [102, 103, 117, 133, 159, 173, 185, 195, 195, 208, 209, 220, 220, 223, 225, "…", 1402, 1414, 1441, 1456, 1457]}, "(ζ, ζ, 0)": {"ζ = 0": [0, 0, 0, 160, 160, 177, 191, 191, 207, 208, 208, 208, 208, 228, 231, 231, 231, 231, 232, 266, 268, 270, 270, "…", 1351, 1354, 1412, 1412, 1446, 1452, 1452], "ζ = 1/3*": [117, 128, 128, 131, 131, 151, 195, 195, 200, 217, 219, 219, 222, 222, 238, 240, 240, 241, 246, 253, 253, 257, "…", 1356, 1385, 1385, 1418, 1444, 1444, 1464], "ζ = 1/2": [102, 103, 117, 133, 159, 173, 185, 195, 195, 208, 209, 220, 220, 223, 225, "…", 1402, 1414, 1441, 1456, 1457]}, "(0, 0, ζ)": {"ζ = 0": [0, 0, 0, 160, 160, 177, 191, 191, 207, 208, 208, 208, 208, 230, 231, 231, 231, 231, 232, 266, 269, 270, 270, 274, "…", 1351, 1352, 1354, 1354, 1412, 1412, 1452, 1452], "ζ = 1/4*": [52, 52, 104, 144, 144, 178, 178, 187, 199, 199, 202, 225, 225, 234, 234, 244, 244, 244, 244, 262, 265, 269, 269, "…", 1351, 1351, 1352, 1353, 1418, 1418, 1446, 1446], "ζ = 1/2": [103, 103, 103, 103, 179, 179, 182, 182, 182, 182, 215, 215, 229, 229, 249, 249, 249, 249, 260, 260, 276, 276, 276, 276, 298, 298, 298, 298, 299, 299, 306, 306, 318, 318, 318, 318, 318, 318, 325, 325, 325, 325, 354, 354, 354, 354, "…", 1272, 1272, 1315, 1315, 1315, 1315, 1345, 1345, 1345, 1345, 1354, 1354, 1432, 1432, 1432, 1432]}}, "density_of_states": {"bin_width_cm-1": 100, "percent_of_modes": [0, 5, 11, 18, 15, 11, 10, 11, 0, 3, 2, 0, 4, 5, 3]}, "mean_frequency_cm-1": 591, "mean_frequency_by_element_cm-1": {"Al": 436, "B": 927, "O": 580, "F": 398}, "debye_temperature_of_the_mean_frequency_K": 1135, "widest_gap_cm-1": 160, "branch_groups": [{"branches": 144, "range_cm-1": [0, 819], "kinetic_energy_percent": {"O": 52, "Al": 25, "F": 12, "B": 11}}, {"branches": 6, "range_cm-1": [964, 984], "kinetic_energy_percent": {"O": 96}}, {"branches": 4, "range_cm-1": [1008, 1066], "kinetic_energy_percent": {"O": 97}}, {"branches": 20, "range_cm-1": [1226, 1464], "kinetic_energy_percent": {"B": 72, "O": 27}}], "zero_point_energy_meV_per_atom": 110.0, "vibrational_free_energy_meV_per_atom": {"50 K": 110, "100 K": 110, "200 K": 106, "298 K": 98, "600 K": 46, "1000 K": -72}, "vibrational_entropy_J_per_K_mol_atoms": {"50 K": 0.2, "100 K": 1.2, "200 K": 5.4, "298 K": 10.2, "600 K": 22.6, "1000 K": 33.9}, "isochoric_heat_capacity_J_per_K_mol_atoms": {"50 K": 0.5, "100 K": 3.1, "200 K": 9.7, "298 K": 14.3, "600 K": 20.7, "1000 K": 23.1}, "isochoric_specific_heat_at_298_K_J_per_g_K": 0.808, "mean_on_site_force_constant_N_per_m": {"Al": 348, "B": 657, "O": 404, "F": 205}, "rms_displacement_along_one_axis_at_298_K_Å": {"Al": 0.057, "B": 0.061, "O": 0.065, "F": 0.071}, "rms_displacement_along_one_axis_at_0_K_Å": {"Al": 0.042, "B": 0.049, "O": 0.049, "F": 0.052}, "rms_displacement_by_axis_at_298_K_Å": {"Al": {"c": 0.055, "perpendicular to c": 0.058}, "B": {"c": 0.061, "perpendicular to c": 0.06}, "O": {"c": 0.065, "perpendicular to c": 0.064}, "F": {"c": 0.063, "perpendicular to c": 0.075}}}, "ground_state": {"method": "r²SCAN", "program": "dft", "energy_above_hull_meV_per_atom": 0, "magnetic_order": "none"}, "notes_on_the_results": {"notes": ["The optical frequencies at Γ are without the shift of the longitudinal modes, which takes none above the highest.", "The zone's boundary is listed only where a wave doubles the cell. The softest mode there has 50% of its kinetic energy on O, 30% on Al and 12% on F, and moves the atoms mostly perpendicular to c."]}, "run_times": {"this_property": ["r²SCAN single point, 140 runs: from 14 s (58 atoms, 48 k-points) to 91 s (116 atoms, 24 k-points) on 16 vCPUs (AMD EPYC), summing to 2.2 h.", "r²SCAN DFPT permittivity and Born charges with their ground state (58 atoms, 3×3×3 k-mesh, further k-points of its own for the field's response): 31 s on 16 vCPUs (AMD EPYC).", "phonopy, phonon spectrum and thermal properties from given force constants (58 atoms): 29 s on 4 vCPUs (AMD EPYC).", "phonopy, phonon density of states from given force constants (58 atoms): 12 s on 4 vCPUs (AMD EPYC).", "phonopy, phonon dispersion from given force constants (58 atoms): 4 s on 4 vCPUs (AMD EPYC).", "Together these used 35 vCPU-hours."]}}